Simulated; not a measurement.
{"formula": "Li3TaO4", "space_group": "P2/c", "property": "electronic permittivity and Born charges", "method": {"name": "HSE06 perturbation theory, with the ions held, on the structure from r²SCAN", "program": "dft", "known_error": "In our tests of HSE06 on 19 crystals without moments, the electronic permittivity was typically 2% from the measured one, and at worst 35% too low."}, "notes": ["The indices and the reflectance, at normal incidence, hold well below the gap and above the vibrations, and the polarisability is by Clausius and Mossotti's relation. A single permittivity is a mean over directions, and the single index and the reflectance follow from the mean electronic permittivity. The principal indices are listed lowest first, and the birefringence is their spread.", "Tensors have x along a and y in the plane of a and b, and a Born tensor is that of the atom at its site's listed position, with a row for each direction of the field. An element's sites are numbered in the structure's order.", "The structure's stability wasn't tested in HSE06.", "The values leave out spin–orbit coupling.", "The remaining notes are on the crystal's structure and ground state.", "In a wide-gap oxide of Ti, V, Nb, Ta, Mo or W, the gap in r²SCAN is typically 0 to 15% below the measured edge of absorption, by our tests."], "values": {"electronic_permittivity": 3.45, "refractive_index": 1.86, "principal_refractive_indices": [1.839, 1.853, 1.88], "birefringence": 0.041, "reflectance_below_the_gap": 0.09, "electronic_polarisability_Å3_per_formula_unit": 7.98, "electronic_permittivity_tensor": [[3.45, 0, -0.08], [0, 3.43, 0], [-0.08, 0, 3.47]], "born_charges_e": [{"site": "Li1", "mean": 1.04, "tensor": [[1.36, 0, 0.3], [0, 0.76, 0], [0.22, 0, 1.0]]}, {"site": "Li2", "mean": 1.27, "tensor": [[1.34, 0, 0.31], [0, 1.36, 0], [0.16, 0, 1.11]]}, {"site": "Li3", "mean": 1.14, "tensor": [[0.77, 0, -0.1], [0, 1.36, 0], [-0.22, 0, 1.28]]}, {"site": "Li4", "mean": 1.27, "tensor": [[1.35, 0, 0], [0.01, 1.35, -0.36], [0.01, -0.16, 1.11]]}, {"site": "Li5", "mean": 1.08, "tensor": [[1.35, -0.01, -0.06], [-0.01, 0.73, -0.14], [0.01, -0.21, 1.15]]}, {"site": "Li6", "mean": 1.1, "tensor": [[0.77, 0.01, -0.08], [0.01, 1.38, 0.27], [0.01, 0.22, 1.15]]}, {"site": "Ta1", "mean": 5.17, "tensor": [[5.28, 0, -0.93], [0, 4.87, 0], [-1.2, 0, 5.36]]}, {"site": "Ta2", "mean": 5.19, "tensor": [[5.02, 0.04, -0.02], [-0.07, 5.18, 0.72], [0.04, 1.22, 5.38]]}, {"site": "O1", "mean": -2.08, "tensor": [[-2.35, -0.91, -0.01], [-0.84, -2.46, -0.13], [-0.04, 0.15, -1.44]]}, {"site": "O2", "mean": -2.07, "tensor": [[-2.35, -0.9, 0.09], [-0.81, -2.42, 0.12], [-0.06, -0.07, -1.46]]}, {"site": "O3", "mean": -2.07, "tensor": [[-2.48, 0.82, -0.12], [0.89, -2.29, 0.07], [0.1, 0, -1.44]]}, {"site": "O4", "mean": -2.24, "tensor": [[-1.95, 0.57, 0.36], [0.52, -1.82, -0.3], [0.54, -0.36, -2.96]]}, {"site": "O5", "mean": -2.24, "tensor": [[-1.9, -0.52, -0.35], [-0.59, -1.89, -0.2], [-0.46, -0.42, -2.94]]}, {"site": "O6", "mean": -2.24, "tensor": [[-1.84, -0.53, 0.4], [-0.56, -1.93, 0.33], [0.39, 0.5, -2.94]]}]}, "structure": {"cell": {"a": 6.007, "b": 5.983, "c": 12.771, "beta": 103.52}, "sites": [["Li", "2e", 0, 0.109, 0.25], ["Li", "2e", 0, 0.6668, 0.25], ["Li", "2f", 0.5, 0.6199, 0.25], ["Li", "4g", 0.1249, 0.1253, 0.5828], ["Li", "4g", 0.1739, 0.3767, 0.0915], ["Li", "4g", 0.3248, 0.125, 0.9245], ["Ta", "2f", 0.5, 0.0903, 0.25], ["Ta", "4g", 0.3008, 0.3773, 0.4164], ["O", "4g", 0.0928, 0.386, 0.9119], ["O", "4g", 0.0964, 0.1393, 0.4207], ["O", "4g", 0.2595, 0.1136, 0.7451], ["O", "4g", 0.2711, 0.3612, 0.2583], ["O", "4g", 0.4291, 0.3878, 0.5746], ["O", "4g", 0.4352, 0.1413, 0.0919]], "relaxed_in": "r²SCAN", "starting_structure": "a calculated one from the Materials Project"}, "ground_state": {"method": "r²SCAN", "program": "dft", "energy_above_hull_meV_per_atom": 0, "magnetic_order": "none"}, "run_times": {"this_property": ["HSE06 single point (48 atoms, 9 k-points): 21 s on 16 vCPUs (AMD EPYC).", "HSE06 DFPT permittivity and Born charges with their ground state (48 atoms, 9 k-points): 8.8 min on 16 vCPUs (AMD EPYC).", "Together these used 2.4 vCPU-hours."]}}